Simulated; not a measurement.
{"formula": "Ca12Al14O33", "space_group": "I-4", "property": "relaxed structure and ground state", "method": {"name": "rVV10", "program": "VASP 6.6.1", "in_general": "The crystal is relaxed with density functional theory in VASP, a plane-wave PAW code, using rVV10, a nonlocal van der Waals functional, with spin. DFT starts from a learned potential's guess (PET-MAD or PET-OMat) where that lies near the starting structure, and from the starting structure too where the guess goes far. A few collinear magnetic orders are tried wherever a moment survives, and the relaxation keeps the starting symmetry unless such an order lowers it. All this is at 0 K, for perfectly ordered crystals, without zero-point energy, spin–orbit coupling or a Hubbard U. VASP gives the energies, forces and stresses, and our own optimiser moves the atoms and the cell, with the stress corrected for the finite cutoff.", "caveats": ["The real crystal has an extra oxide ion in a sixth of its cages, at random. This is an ordered model of it."]}, "values": {"volume_Å3_per_atom": 14.88, "density_g_per_cm3": 2.62, "formation_energy_eV_per_atom": -3.232, "band_gap_eV": 1.47, "least_direct_gap_eV": 1.47, "magnetic_order": "none"}, "structure": {"cell": {"a": 12.098, "c": 11.997}, "sites": [["Ca", "4e", 0, 0, 0.3213], ["Ca", "4f", 0, 0.5, 0.5154], ["Ca", "8g", 0.1104, 0.2472, 0.1226], ["Ca", "8g", 0.1361, 0.7542, 0.6232], ["Al", "2a", 0, 0, 0], ["Al", "2c", 0, 0.5, 0.25], ["Al", "8g", 0.0164, 0.7692, 0.8567], ["Al", "8g", 0.0182, 0.7304, 0.3924], ["Al", "8g", 0.1259, 0.2504, 0.6258], ["O", "2b", 0, 0, 0.5], ["O", "8g", 0.0354, 0.1904, 0.7232], ["O", "8g", 0.0371, 0.3089, 0.5252], ["O", "8g", 0.0591, 0.5969, 0.3412], ["O", "8g", 0.0608, 0.8931, 0.9212], ["O", "8g", 0.0677, 0.3183, 0.9365], ["O", "8g", 0.0692, 0.1935, 0.3065], ["O", "8g", 0.1472, 0.7111, 0.8145], ["O", "8g", 0.154, 0.7792, 0.4283]], "relaxed_in": "rVV10", "starting_structure": "a calculated one from the Alexandria database", "before_relaxation": {"space_group": "I-4", "cell": {"a": 12.117, "c": 12.015}, "sites": [["Ca", "4e", 0, 0, 0.3227], ["Ca", "4f", 0, 0.5, 0.5141], ["Ca", "8g", 0.1116, 0.2468, 0.1232], ["Ca", "8g", 0.1354, 0.7535, 0.6234], ["Al", "2a", 0, 0, 0], ["Al", "2c", 0, 0.5, 0.25], ["Al", "8g", 0.0167, 0.7694, 0.857], ["Al", "8g", 0.0179, 0.7304, 0.3927], ["Al", "8g", 0.1258, 0.2504, 0.6257], ["O", "2b", 0, 0, 0.5], ["O", "8g", 0.0352, 0.1921, 0.7234], ["O", "8g", 0.037, 0.3082, 0.5253], ["O", "8g", 0.0578, 0.5972, 0.3412], ["O", "8g", 0.0599, 0.8933, 0.9209], ["O", "8g", 0.0672, 0.3179, 0.9366], ["O", "8g", 0.0697, 0.1941, 0.3074], ["O", "8g", 0.1475, 0.7116, 0.8161], ["O", "8g", 0.1533, 0.7797, 0.4272]]}}, "notes_on_the_results": {"notes": ["Relaxed Ca₁₂Al₁₄O₃₃: space group I-4, 59 atoms in the primitive cell, 14.88 Å³ per atom, 2.62 g/cm³", "Neighbours: Ca1 has 5 O (1 at 2.14, 2 at 2.40 and 2 at 2.49 Å) [distorted CaO₅ square pyramid; 2 more O at 3.27 Å]. Ca2, Ca3 and Ca4 have 6 O at 2.32 to 2.59 Å [distorted CaO₆ trigonal prism]. Al1, Al2, Al3 and Al5 have 4 O at 1.75 to 1.80 Å [AlO₄ tetrahedron, angles 99 to 117°]. Al4 has 4 O (1 at 1.74, 1 at 1.79 and 2 at 1.80 Å) [AlO₄ tetrahedron, angles 97 to 122°]. O1 has 2 Ca at 2.14 Å (180° apart). O2, O3, O4, O8 and O9 have 2 Al at 1.76 to 1.80 Å (134 to 137° apart) and 2 Ca at 2.36 to 2.59 Å. O5 has 2 Al at 1.76 and 1.77 Å (137° apart) and 1 Ca at 2.32 Å. O6 and O7 have 1 Al at 1.74 to 1.75 Å and 3 Ca at 2.35 to 2.49 Å. The shortest Ca–Al distance is 3.13 Å, Al–Al 3.27 Å and Ca–Ca 3.46 Å.", "Formation energy: −3.232 eV per atom, from fcc Ca (space group Fm-3m), fcc Al (space group Fm-3m) and O₂ molecules.", "Magnetism: no moments survive from a start with parallel spins.", "Band gap (rVV10): 1.47 eV, direct, at Γ."]}, "run_times": {"this_calculation": ["The learned potential PET-MAD, first guess at the structure, which DFT may not use (59 atoms): 22 s on 4 vCPUs (AMD EPYC).", "VASP, rVV10 single point, 2 runs (59 atoms): 5.5 min (3×3×3 k-mesh) and 5.8 min (2×2×2 k-mesh, spin-polarised, light settings) on 32 vCPUs (AMD EPYC).", "The learned potential PET-OMat, finite-difference Hessian to precondition DFT's relaxation (59 atoms): 20 s on 4 vCPUs (AMD EPYC).", "VASP, rVV10 relaxation (59 atoms, 2×2×2 k-mesh, 4 steps): 28 min on 32 vCPUs (AMD EPYC).", "VASP, rVV10 single point with band energies (59 atoms, 16 k-points, bands at 17 k-points): 12 min on 32 vCPUs (AMD EPYC).", "Together these used 27 vCPU-hours."]}}